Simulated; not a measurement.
{"material": "Re(0001) on Nb₂O₅(110) (B-type pentoxide structure)", "family": "metal films on oxides and halides", "design": {"metal": "Re(0001)", "substrate": "Nb2O5(110)"}, "interface": "Re(0001) on Nb₂O₅(110) (B-type pentoxide structure)", "metal_structure": "hcp", "model": "A clean film on a clean face, at 0 K. It is strained to a common cell with at least six of its atoms to a layer, and never to a smaller one or a multiple of that, even where the two lattices match, so it usually meets the face at many different sites. The work of adhesion is the work to part them, or twice the metal's surface energy if that is less. The contact angle follows from it by the Young–Dupré equation.", "method": "r²SCAN+rVV10 with PAW at 450 eV, in the DFT code. The learned potential PET-MAD searched for the face's reconstruction and the film's placing, and DFT relaxed the lowest that it found, with the ceramic's lower half held and the film's outer layers rigid. There is no dipole correction. Each material's crystal and surface energy, and an insulator's band edges, were calculated once beforehand, and aren't among this design's timed runs.", "check_against_measurements": {"summary": "The work of adhesion was compared with published wetting, mostly read at second hand (Harding 1970, Ogino 1973, Li 1992, Gladkikh 2015, and others). Nearly all is of liquid drops, whose works were divided by 0.78, the median ratio of the liquids' measured tensions to the calculated surface energies. On 46 pairs, changes were 0.73 J/m² off, against 0.84 for predicting none, but changes of substrate alone were no better than predicting none, and Fe, Co and Ni on silica came out about 1 J/m² too low. So the least change is supported only for a change of metal. A single contact angle, fitted to all pairs, does better, at 0.60. Pairs that reacted in the laboratory were left out, though some are allowed here, such as Ti on MgO. The angle was not scored, and the height and the barrier are unchecked. Three pairs that were found later, on Y₂O₃ and BaTiO₃, were missed by 0.4 to 0.6 J/m², and leave those figures nearly as they are. Only 16 of the listed crystals were compared, so the rest are unchecked, as are films of Sb, Bi and compounds.", "properties": {"work of adhesion": {"bar": "missed, with an error in a change of 0.73 J/m² where at most 0.45 was allowed, and 73% of signs right where 80% were needed", "least_change_taken_as_resolved": "0.8 J/m²"}}, "failed": {"a work of adhesion's change between two substrates": "an error in a change of 0.68 J/m², against a bar of 0.45 and 0.60 for predicting no change"}}, "known_limit": "The work to part is the strained film's, while the metal's surface energy is the unstrained one. The contact angle, the cap on the work of adhesion and any interface energy therefore mix the two, and may be biased where the strain changes the film's area by over 5%, as it does in this cell. The size of that bias wasn't calculated.", "warnings": ["A barrier below about 1 eV may be no barrier at all, since r²SCAN's Fermi level stops near its own conduction edge, which lies up to 0.8 eV below HSE06's.", "There is no Hubbard U, and no spin unless the metal is a magnet, so electrons that pass to the oxide's cations are poorly described."], "work_of_adhesion_J_per_m2": 1.59, "work_to_part_J_per_m2": 1.59, "work_to_part_before_sides_relax_J_per_m2": 3.18, "work_to_part_by_PET_MAD_J_per_m2": 1.52, "given_back_as_sides_relax_J_per_m2": {"film": 0.14, "ceramic": 1.46}, "contact_angle_degrees": 120, "metal_surface_energy_J_per_m2": 3.21, "ceramic_surface_energy_mean_of_both_faces_J_per_m2": 1.24, "first_layer_above_highest_ceramic_atom_angstrom": 1.25, "first_layer_to_nearest_ceramic_atom": {"Re–O": {"least_angstrom": 2.07, "mean_angstrom": 2.48, "film_atoms": 16, "film_atoms_near_the_least": 11, "near_means_within_angstrom": 0.35}, "Re–Nb": {"least_angstrom": 2.53, "mean_angstrom": 3.22, "film_atoms": 16, "film_atoms_near_the_least": 5, "near_means_within_angstrom": 0.35}}, "in_the_top_angstrom_of_a_cell_of_the_bare_face": "2 O and 1 Nb", "area_angstrom2": 110.4, "film_principal_strains": [0.0487, 0.0026], "angle_as_laid_between_film_shortest_in_plane_bond_and_face_shortest_repeat_degrees": 0.0, "k_mesh": [5, 2, 1], "electron_barrier_with_HSE06_edges_eV": 0.69, "ceramic_HSE06_gap_on_its_mesh_eV": 4.18, "barrier_range_over_the_middle_atoms_eV": 1.23, "barrier_definition": "The bulk's HSE06 conduction edge, lined up on the electrostatic potential at the slab's middle atoms, less the slab's r²SCAN+rVV10 Fermi level. The range is the span of those atoms' line-ups. That span is between single sites of a thin, relaxed slab, and isn't the mean's error. In 173 test designs the innermost atoms alone moved the mean by at most about 0.25 eV.", "bulk_HSE06_and_r2SCAN_edges_seconds_on_16_CPUs": 34, "crystals": ["Nb₂O₅ is indexed in C2/c, with a = 12.775 Å, b = 4.868 Å, c = 5.549 Å, β = 105.1°, as DFT relaxed it. It started from the Crystallography Open Database's entry 1528678, which PET-MAD relaxed first."], "structure_relaxed_by_PET_MAD": {"cell_angstrom": [[5.549, 0.0, 0.0], [0.568, 19.892, 0.0], [0.0, 0.0, 27.961]], "elements": ["O", "O", "O", "Nb", "Nb", "Nb", "O", "O", "O", "O", "O", "O", "O", "O", "O", "Nb", "Nb", "Nb", "O", "O", "O", "O", "O", "O", "Nb", "Nb", "Nb", "O", "O", "O", "O", "O", "O", "O", "O", "O", "Nb", "Nb", "Nb", "O", "O", "O", "O", "O", "O", "Nb", "Nb", "Nb", "O", "O", "O", "O", "O", "O", "O", "O", "O", "Nb", "Nb", "Nb", "O", "O", "O", "O", "O", "O", "Nb", "Nb", "Nb", "O", "O", "O", "O", "O", "O", "O", "O", "O", "Nb", "Nb", "Nb", "O", "O", "O", "Re", "Re", "Re", "Re", "Re", "Re", "Re", "Re", "Re", "Re", "Re", "Re", "Re", "Re", "Re", "Re", "Re", "Re", "Re", "Re", "Re", "Re", "Re", "Re", "Re", "Re", "Re", "Re", "Re", "Re", "Re", "Re", "Re", "Re", "Re", "Re", "Re", "Re", "Re", "Re", "Re", "Re", "Re", "Re", "Re", "Re", "Re", "Re", "Re", "Re", "Re", "Re", "Re", "Re", "Re", "Re", "Re", "Re", "Re", "Re", "Re", "Re", "Re", "Re"], "positions_angstrom": [[5.2, 4.59, 5.5], [3.54, 11.22, 5.5], [1.88, 17.851, 5.5], [0.198, 2.82, 6.123], [4.086, 9.451, 6.123], [2.426, 16.082, 6.123], [0.238, 0.98, 5.635], [4.127, 7.611, 5.635], [2.467, 14.241, 5.635], [2.701, 0.565, 6.574], [1.041, 7.196, 6.574], [4.93, 13.827, 6.574], [1.877, 3.055, 6.653], [5.766, 9.686, 6.653], [4.106, 16.317, 6.653], [4.892, 6.073, 6.728], [3.232, 12.704, 6.728], [1.572, 19.334, 6.728], [4.564, 2.692, 7.504], [2.904, 9.323, 7.504], [1.244, 15.953, 7.504], [3.436, 5.454, 7.614], [1.776, 12.084, 7.614], [5.664, 18.715, 7.614], [2.927, 1.779, 7.975], [1.267, 8.409, 7.975], [5.156, 15.04, 7.975], [0.596, 5.135, 8.11], [4.485, 11.765, 8.11], [2.825, 18.396, 8.11], [1.062, 0.92, 8.455], [4.951, 7.551, 8.455], [3.291, 14.182, 8.455], [3.86, 0.566, 9.093], [2.2, 7.197, 9.093], [0.54, 13.828, 9.093], [2.033, 5.09, 9.238], [0.373, 11.721, 9.238], [4.262, 18.351, 9.238], [2.501, 3.235, 9.247], [0.841, 9.866, 9.247], [4.73, 16.496, 9.247], [5.411, 2.973, 10.396], [3.591, 9.627, 10.273], [2.018, 16.054, 10.417], [0.058, 1.178, 10.138], [4.053, 7.782, 10.155], [2.348, 14.265, 10.143], [3.927, 5.583, 10.306], [2.33, 12.197, 10.342], [0.541, 18.761, 10.313], [1.215, 5.236, 11.031], [5.043, 12.013, 10.917], [3.349, 18.392, 11.008], [1.576, 1.004, 11.197], [5.56, 7.699, 11.18], [3.87, 14.373, 11.398], [4.835, 4.539, 11.541], [3.212, 10.95, 11.577], [1.388, 17.622, 11.495], [4.35, 0.757, 11.7], [2.755, 7.444, 11.654], [1.22, 13.882, 11.902], [3.484, 3.461, 12.223], [1.593, 10.62, 12.397], [5.595, 16.525, 12.272], [2.769, 0.155, 12.404], [1.264, 6.831, 12.497], [5.098, 13.519, 12.453], [0.476, 3.396, 13.8], [4.104, 9.497, 12.817], [2.628, 16.101, 13.693], [5.114, 5.739, 12.954], [4.2, 11.932, 13.14], [1.702, 18.748, 12.929], [2.204, 5.595, 13.726], [6.47, 11.8, 14.699], [4.198, 18.791, 13.788], [2.309, 3.547, 13.758], [0.085, 10.086, 13.601], [4.297, 16.884, 13.661], [2.374, 1.371, 13.831], [0.973, 8.304, 13.74], [5.11, 14.28, 14.405], [9.744, 28.476, 15.941], [6.987, 28.337, 15.814], [8.306, 25.842, 15.803], [9.625, 23.415, 16.038], [5.474, 25.937, 15.944], [6.672, 23.441, 15.902], [8.188, 21.016, 15.865], [9.526, 18.587, 15.881], [5.412, 20.977, 16.013], [6.736, 18.525, 15.943], [7.99, 16.024, 15.802], [9.241, 13.534, 15.947], [5.288, 15.966, 15.864], [6.57, 13.527, 15.854], [8.497, 30.908, 15.948], [5.547, 30.909, 15.975], [8.332, 29.259, 17.995], [5.594, 29.26, 17.997], [6.905, 26.791, 17.954], [8.185, 24.336, 17.992], [9.646, 26.791, 17.983], [5.456, 24.353, 18.09], [6.78, 21.836, 18.009], [8.109, 19.352, 17.98], [9.517, 21.773, 18.06], [5.318, 19.322, 18.027], [6.643, 16.858, 17.996], [7.923, 14.404, 17.981], [9.405, 16.841, 17.912], [5.167, 14.35, 18.028], [7.052, 31.794, 18.036], [9.797, 31.796, 18.064], [9.74, 28.447, 20.236], [6.965, 28.447, 20.236], [8.281, 25.96, 20.236], [9.597, 23.474, 20.236], [5.507, 25.96, 20.236], [6.823, 23.474, 20.236], [8.139, 20.987, 20.236], [9.455, 18.501, 20.236], [5.365, 20.987, 20.236], [6.681, 18.501, 20.236], [7.997, 16.014, 20.236], [9.313, 13.528, 20.236], [5.223, 16.014, 20.236], [6.539, 13.528, 20.236], [8.423, 30.934, 20.236], [5.649, 30.934, 20.236], [8.376, 29.276, 22.461], [5.602, 29.276, 22.461], [6.918, 26.789, 22.461], [8.234, 24.303, 22.461], [9.692, 26.789, 22.461], [5.46, 24.303, 22.461], [6.776, 21.816, 22.461], [8.092, 19.33, 22.461], [9.55, 21.816, 22.461], [5.318, 19.33, 22.461], [6.634, 16.843, 22.461], [7.95, 14.357, 22.461], [9.408, 16.843, 22.461], [5.175, 14.357, 22.461], [7.06, 31.762, 22.461], [9.834, 31.762, 22.461]]}, "structure_relaxed_by_DFT": {"cell_angstrom": [[5.549, 0.0, 0.0], [0.568, 19.892, 0.0], [0.0, 0.0, 27.961]], "elements": ["O", "O", "O", "Nb", "Nb", "Nb", "O", "O", "O", "O", "O", "O", "O", "O", "O", "Nb", "Nb", "Nb", "O", "O", "O", "O", "O", "O", "Nb", "Nb", "Nb", "O", "O", "O", "O", "O", "O", "O", "O", "O", "Nb", "Nb", "Nb", "O", "O", "O", "O", "O", "O", "Nb", "Nb", "Nb", "O", "O", "O", "O", "O", "O", "O", "O", "O", "Nb", "Nb", "Nb", "O", "O", "O", "O", "O", "O", "Nb", "Nb", "Nb", "O", "O", "O", "O", "O", "O", "O", "O", "O", "Nb", "Nb", "Nb", "O", "O", "O", "Re", "Re", "Re", "Re", "Re", "Re", "Re", "Re", "Re", "Re", "Re", "Re", "Re", "Re", "Re", "Re", "Re", "Re", "Re", "Re", "Re", "Re", "Re", "Re", "Re", "Re", "Re", "Re", "Re", "Re", "Re", "Re", "Re", "Re", "Re", "Re", "Re", "Re", "Re", "Re", "Re", "Re", "Re", "Re", "Re", "Re", "Re", "Re", "Re", "Re", "Re", "Re", "Re", "Re", "Re", "Re", "Re", "Re", "Re", "Re", "Re", "Re", "Re", "Re"], "positions_angstrom": [[5.2, 4.59, 5.5], [3.54, 11.22, 5.5], [1.88, 17.851, 5.5], [0.198, 2.82, 6.123], [4.086, 9.451, 6.123], [2.426, 16.082, 6.123], [0.238, 0.98, 5.635], [4.127, 7.611, 5.635], [2.467, 14.241, 5.635], [2.701, 0.565, 6.574], [1.041, 7.196, 6.574], [4.93, 13.827, 6.574], [1.877, 3.055, 6.653], [5.766, 9.686, 6.653], [4.106, 16.317, 6.653], [4.892, 6.073, 6.728], [3.232, 12.704, 6.728], [1.572, 19.334, 6.728], [4.564, 2.692, 7.504], [2.904, 9.323, 7.504], [1.244, 15.953, 7.504], [3.436, 5.454, 7.614], [1.776, 12.084, 7.614], [5.664, 18.715, 7.614], [2.927, 1.779, 7.975], [1.267, 8.409, 7.975], [5.156, 15.04, 7.975], [0.596, 5.135, 8.11], [4.485, 11.765, 8.11], [2.825, 18.396, 8.11], [1.062, 0.92, 8.455], [4.951, 7.551, 8.455], [3.291, 14.182, 8.455], [3.86, 0.566, 9.093], [2.2, 7.197, 9.093], [0.54, 13.828, 9.093], [2.033, 5.09, 9.238], [0.373, 11.721, 9.238], [4.262, 18.351, 9.238], [2.501, 3.235, 9.247], [0.841, 9.866, 9.247], [4.73, 16.496, 9.247], [5.44, 2.964, 10.419], [3.586, 9.628, 10.212], [2.014, 16.057, 10.341], [0.078, 1.164, 10.176], [4.052, 7.769, 10.193], [2.354, 14.264, 10.155], [3.933, 5.565, 10.315], [2.306, 12.192, 10.255], [0.525, 18.748, 10.298], [1.217, 5.25, 10.998], [5.017, 12.027, 10.862], [3.352, 18.371, 10.954], [1.603, 0.924, 11.152], [5.564, 7.694, 11.168], [3.883, 14.404, 11.338], [4.863, 4.544, 11.582], [3.18, 10.941, 11.524], [1.397, 17.602, 11.475], [4.349, 0.752, 11.701], [2.74, 7.467, 11.642], [1.249, 13.867, 11.873], [3.5, 3.465, 12.183], [1.556, 10.673, 12.312], [5.633, 16.492, 12.208], [2.795, 0.092, 12.451], [1.277, 6.864, 12.587], [5.106, 13.518, 12.406], [0.42, 3.462, 13.65], [4.063, 9.507, 12.741], [2.597, 16.13, 13.593], [5.115, 5.819, 12.956], [4.168, 11.934, 13.054], [1.7, 18.748, 12.891], [2.246, 5.563, 13.608], [6.454, 11.87, 14.579], [4.232, 18.659, 13.641], [2.256, 3.504, 13.68], [0.02, 10.178, 13.526], [4.319, 16.742, 13.643], [2.295, 1.416, 13.69], [0.963, 8.444, 13.635], [5.015, 14.288, 14.252], [9.708, 28.475, 15.866], [6.968, 28.391, 15.725], [8.284, 25.899, 15.735], [9.58, 23.458, 15.936], [5.454, 25.96, 15.827], [6.634, 23.475, 15.832], [8.145, 21.045, 15.774], [9.492, 18.601, 15.79], [5.379, 20.999, 15.919], [6.71, 18.532, 15.858], [7.941, 16.061, 15.738], [9.225, 13.559, 15.857], [5.242, 15.987, 15.875], [6.548, 13.56, 15.779], [8.446, 30.944, 15.867], [5.52, 30.958, 15.893], [8.308, 29.293, 17.899], [5.574, 29.296, 17.888], [6.873, 26.838, 17.851], [8.176, 24.361, 17.886], [9.62, 26.814, 17.89], [5.446, 24.384, 17.967], [6.738, 21.86, 17.932], [8.072, 19.374, 17.889], [9.465, 21.809, 17.94], [5.283, 19.358, 17.925], [6.614, 16.922, 17.922], [7.903, 14.436, 17.894], [9.372, 16.888, 17.853], [5.119, 14.349, 17.906], [7.028, 31.806, 17.911], [9.778, 31.832, 17.955], [9.719, 28.452, 20.151], [6.945, 28.452, 20.151], [8.261, 25.965, 20.151], [9.577, 23.479, 20.151], [5.487, 25.965, 20.151], [6.803, 23.479, 20.151], [8.119, 20.992, 20.151], [9.435, 18.506, 20.151], [5.345, 20.992, 20.151], [6.661, 18.506, 20.151], [7.977, 16.019, 20.151], [9.293, 13.533, 20.151], [5.203, 16.019, 20.151], [6.519, 13.533, 20.151], [8.403, 30.938, 20.151], [5.629, 30.938, 20.151], [8.356, 29.28, 22.376], [5.582, 29.28, 22.376], [6.898, 26.794, 22.376], [8.214, 24.308, 22.376], [9.672, 26.794, 22.376], [5.44, 24.308, 22.376], [6.756, 21.821, 22.376], [8.072, 19.334, 22.376], [9.53, 21.821, 22.376], [5.297, 19.334, 22.376], [6.614, 16.848, 22.376], [7.93, 14.362, 22.376], [9.388, 16.848, 22.376], [5.155, 14.362, 22.376], [7.04, 31.767, 22.376], [9.814, 31.767, 22.376]]}, "notes_on_the_results": {"warnings": ["The ceramic's top, from which the height is taken, is at its highest O, and 0.68 Å above the bare face's. Of the atoms in its outer 1 Å, 6 of 10 O have risen by 0.13 to 0.89 Å, 3 of 3 Nb have risen by 0.26 to 0.42 Å and 4 of 10 O have sunk by 0.11 to 0.26 Å."]}, "run_times": ["search of a film's placings with PET-MAD (148 atoms): 145 s on 16 vCPUs (AMD EPYC).", "r²SCAN+rVV10 relaxation of a slab, 6 runs (64 to 148 atoms): 93 to 1,562 s each on 16 vCPUs (AMD EPYC).", "r²SCAN+rVV10 levels of a slab (148 atoms): 124 s on 16 vCPUs (AMD EPYC)."]}